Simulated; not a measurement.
{"series": "Displacing S, bonded to 3 Mo, in MoS2 (2H structure)", "what_changes": "the kick's direction (indexed in hexagonal axes)", "about": "These values are gathered from the members' own records, and the series may have further members that aren't given here. A pair of members is compared in the methods that have both. The methods disagree on it if two put it in opposite orders, each by more than any stated margin, and it's otherwise too close to tell if one is within that margin. Signs are counted likewise. A percentage is null where the mean size is within the margin. Agreement between methods doesn't show that they're right.", "quantities": [{"quantity": "the threshold displacement energy for any lasting damage, in eV", "methods_and_checks": ["Molecular dynamics in r²SCAN, in VASP, from rest, in cells of about 140 to 200 atoms. The damage may be among any of the crystal's elements, and not only the struck one. In crystals of this sort these thresholds haven't been checked against measurements. In oxides, the same method's least thresholds for O came out 60% and 72% under two measured ones."], "members": [{"member": "about 3° off [0 0 0 1], 47° from pointing at a bonded neighbour", "note": "This is the bulk crystal, in which the next layer stops an atom that would leave a monolayer.", "r²SCAN": 31.1}, {"member": "about 3° off [0 0 0 −1], 128° from pointing at a bonded neighbour", "note": "This is the bulk crystal, in which the next layer stops an atom that would leave a monolayer. ", "r²SCAN": 7.93}, {"member": "about 3° off [1 1 −2 0], 47° from pointing at a bonded neighbour", "note": "This direction was run again in a slightly larger cell of another shape. The first, which other directions use, repeats along the kick after only five S atoms, and in WSe2 a chain of replacements moved all five. This is the bulk crystal, in which the next layer stops an atom that would leave a monolayer.", "r²SCAN": 21.6}, {"member": "about 3° off [1 0 −1 0], 65° from pointing at a bonded neighbour", "note": "This is the bulk crystal, in which the next layer stops an atom that would leave a monolayer.", "r²SCAN": 15.0}, {"member": "about 3° off the line of one of its bonds, towards that neighbour, 3° from pointing at a bonded neighbour", "note": "This is the bulk crystal, in which the next layer stops an atom that would leave a monolayer.", "r²SCAN": 23.7}, {"member": "about 3° off the line of one of its bonds, away from that neighbour, 98° from pointing at a bonded neighbour", "note": "This is the bulk crystal, in which the next layer stops an atom that would leave a monolayer.", "r²SCAN": 8.69}, {"member": "random direction 1, along [−1 0.24 0.76 0.03], 38° from pointing at a bonded neighbour", "note": "This is the bulk crystal, in which the next layer stops an atom that would leave a monolayer.", "r²SCAN": 18.0}, {"member": "random direction 2, along [−0.18 −0.82 1 0.12], 50° from pointing at a bonded neighbour", "note": "This is the bulk crystal, in which the next layer stops an atom that would leave a monolayer.", "r²SCAN": 23.7}, {"member": "random direction 3, along [0.7 0.3 −1 0.48], 31° from pointing at a bonded neighbour", "note": "This is the bulk crystal, in which the next layer stops an atom that would leave a monolayer.", "r²SCAN": 49.1}, {"member": "random direction 4, along [−0.11 −0.89 1 −0.55], 104° from pointing at a bonded neighbour", "note": "This is the bulk crystal, in which the next layer stops an atom that would leave a monolayer.", "r²SCAN": 13.7}, {"member": "random direction 5, along [−1 0.04 0.96 0.42], 4° from pointing at a bonded neighbour", "note": "This is the bulk crystal, in which the next layer stops an atom that would leave a monolayer.", "r²SCAN": 23.7}, {"member": "random direction 6, along [0.8 −1 0.2 −0.14], 60° from pointing at a bonded neighbour", "note": "This is the bulk crystal, in which the next layer stops an atom that would leave a monolayer.", "r²SCAN": 12.5}]}, {"quantity": "the threshold displacement energy for a vacancy and an interstitial, in eV", "methods_and_checks": ["Molecular dynamics in r²SCAN, in VASP, from rest, in cells of about 140 to 200 atoms. The damage may be among any of the crystal's elements, and not only the struck one. In crystals of this sort these thresholds haven't been checked against measurements. In oxides, the same method's least thresholds for O came out 60% and 72% under two measured ones."], "members": [{"member": "about 3° off [0 0 0 1], 47° from pointing at a bonded neighbour", "note": "This is the bulk crystal, in which the next layer stops an atom that would leave a monolayer.", "r²SCAN": 31.1}, {"member": "about 3° off [0 0 0 −1], 128° from pointing at a bonded neighbour", "note": "This is the bulk crystal, in which the next layer stops an atom that would leave a monolayer. ", "r²SCAN": 7.93}, {"member": "about 3° off [1 1 −2 0], 47° from pointing at a bonded neighbour", "note": "This direction was run again in a slightly larger cell of another shape. The first, which other directions use, repeats along the kick after only five S atoms, and in WSe2 a chain of replacements moved all five. This is the bulk crystal, in which the next layer stops an atom that would leave a monolayer.", "r²SCAN": 21.6}, {"member": "about 3° off [1 0 −1 0], 65° from pointing at a bonded neighbour", "note": "This is the bulk crystal, in which the next layer stops an atom that would leave a monolayer.", "r²SCAN": 15.0}, {"member": "about 3° off the line of one of its bonds, towards that neighbour, 3° from pointing at a bonded neighbour", "note": "This is the bulk crystal, in which the next layer stops an atom that would leave a monolayer.", "r²SCAN": 23.7}, {"member": "about 3° off the line of one of its bonds, away from that neighbour, 98° from pointing at a bonded neighbour", "note": "This is the bulk crystal, in which the next layer stops an atom that would leave a monolayer.", "r²SCAN": 8.69}, {"member": "random direction 1, along [−1 0.24 0.76 0.03], 38° from pointing at a bonded neighbour", "note": "This is the bulk crystal, in which the next layer stops an atom that would leave a monolayer.", "r²SCAN": 18.0}, {"member": "random direction 2, along [−0.18 −0.82 1 0.12], 50° from pointing at a bonded neighbour", "note": "This is the bulk crystal, in which the next layer stops an atom that would leave a monolayer.", "r²SCAN": 23.7}, {"member": "random direction 3, along [0.7 0.3 −1 0.48], 31° from pointing at a bonded neighbour", "note": "This is the bulk crystal, in which the next layer stops an atom that would leave a monolayer.", "r²SCAN": 49.1}, {"member": "random direction 4, along [−0.11 −0.89 1 −0.55], 104° from pointing at a bonded neighbour", "note": "This is the bulk crystal, in which the next layer stops an atom that would leave a monolayer.", "r²SCAN": 13.7}, {"member": "random direction 5, along [−1 0.04 0.96 0.42], 4° from pointing at a bonded neighbour", "note": "This is the bulk crystal, in which the next layer stops an atom that would leave a monolayer.", "r²SCAN": 23.7}, {"member": "random direction 6, along [0.8 −1 0.2 −0.14], 60° from pointing at a bonded neighbour", "note": "This is the bulk crystal, in which the next layer stops an atom that would leave a monolayer.", "r²SCAN": 12.5}]}, {"quantity": "the energy stored in the relaxed damage that the weakest damaging kick leaves, in eV", "methods_and_checks": ["Single points in VASP, without spin, on the damage that r²SCAN's molecular dynamics left, relaxed in r²SCAN. The members' damage may be of different kinds. These energies haven't been checked against measurements."], "members": [{"member": "about 3° off [0 0 0 1], 47° from pointing at a bonded neighbour", "note": "This is the bulk crystal, in which the next layer stops an atom that would leave a monolayer.", "r²SCAN": 6.79, "PBEsol": 6.21, "RPBE": 6.48, "HSE06": 6.73}, {"member": "about 3° off [0 0 0 −1], 128° from pointing at a bonded neighbour", "note": "This is the bulk crystal, in which the next layer stops an atom that would leave a monolayer. ", "r²SCAN": 6.01, "PBEsol": 5.63, "RPBE": 5.71, "HSE06": 6.07}, {"member": "about 3° off [1 1 −2 0], 47° from pointing at a bonded neighbour", "note": "This direction was run again in a slightly larger cell of another shape. The first, which other directions use, repeats along the kick after only five S atoms, and in WSe2 a chain of replacements moved all five. This is the bulk crystal, in which the next layer stops an atom that would leave a monolayer.", "r²SCAN": 6.04, "PBEsol": 5.6, "RPBE": 5.89, "HSE06": 6.08}, {"member": "about 3° off [1 0 −1 0], 65° from pointing at a bonded neighbour", "note": "This is the bulk crystal, in which the next layer stops an atom that would leave a monolayer.", "r²SCAN": 6.01, "PBEsol": 5.55, "RPBE": 5.85, "HSE06": 6.06}, {"member": "about 3° off the line of one of its bonds, towards that neighbour, 3° from pointing at a bonded neighbour", "note": "This is the bulk crystal, in which the next layer stops an atom that would leave a monolayer.", "r²SCAN": 6.05, "PBEsol": 5.59, "RPBE": 5.89, "HSE06": 6.08}, {"member": "about 3° off the line of one of its bonds, away from that neighbour, 98° from pointing at a bonded neighbour", "note": "This is the bulk crystal, in which the next layer stops an atom that would leave a monolayer.", "r²SCAN": 6.01, "PBEsol": 5.54, "RPBE": 5.85, "HSE06": 6.06}, {"member": "random direction 1, along [−1 0.24 0.76 0.03], 38° from pointing at a bonded neighbour", "note": "This is the bulk crystal, in which the next layer stops an atom that would leave a monolayer.", "r²SCAN": 6.01, "PBEsol": 5.56, "RPBE": 5.84, "HSE06": 6.06}, {"member": "random direction 2, along [−0.18 −0.82 1 0.12], 50° from pointing at a bonded neighbour", "note": "This is the bulk crystal, in which the next layer stops an atom that would leave a monolayer.", "r²SCAN": 6.01, "PBEsol": 5.55, "RPBE": 5.85, "HSE06": 6.06}, {"member": "random direction 3, along [0.7 0.3 −1 0.48], 31° from pointing at a bonded neighbour", "note": "This is the bulk crystal, in which the next layer stops an atom that would leave a monolayer.", "r²SCAN": 6.17, "PBEsol": 5.7, "RPBE": 6.0, "HSE06": 6.2}, {"member": "random direction 4, along [−0.11 −0.89 1 −0.55], 104° from pointing at a bonded neighbour", "note": "This is the bulk crystal, in which the next layer stops an atom that would leave a monolayer.", "r²SCAN": 6.68, "PBEsol": 6.13, "RPBE": 6.38, "HSE06": 6.65}, {"member": "random direction 5, along [−1 0.04 0.96 0.42], 4° from pointing at a bonded neighbour", "note": "This is the bulk crystal, in which the next layer stops an atom that would leave a monolayer.", "r²SCAN": 6.05, "PBEsol": 5.59, "RPBE": 5.89, "HSE06": 6.09}, {"member": "random direction 6, along [0.8 −1 0.2 −0.14], 60° from pointing at a bonded neighbour", "note": "This is the bulk crystal, in which the next layer stops an atom that would leave a monolayer.", "r²SCAN": 6.0, "PBEsol": 5.55, "RPBE": 5.84, "HSE06": 6.06}], "agreement": {"margin": 0.2, "all methods": {"on_each_member's_sign": {"agree": 12, "disagree": 0}, "on_each_pair's_order": {"agree": 20, "disagree": 0, "too_close_to_tell": 46}}, "PBEsol against r²SCAN": {"on_each_member's_sign": {"agree": 12, "disagree": 0}, "on_each_pair's_order": {"agree": 20, "disagree": 0, "too_close_to_tell": 46}, "mean_difference": -0.469, "mean_absolute_difference_as_percent_of_the_mean_size": 7.6, "mean_absolute_difference_in_changes_between_members_as_percent_of_their_mean_size": 21.2}, "RPBE against r²SCAN": {"on_each_member's_sign": {"agree": 12, "disagree": 0}, "on_each_pair's_order": {"agree": 20, "disagree": 0, "too_close_to_tell": 46}, "mean_difference": -0.197, "mean_absolute_difference_as_percent_of_the_mean_size": 3.2, "mean_absolute_difference_in_changes_between_members_as_percent_of_their_mean_size": 25.2}, "HSE06 against r²SCAN": {"on_each_member's_sign": {"agree": 12, "disagree": 0}, "on_each_pair's_order": {"agree": 20, "disagree": 0, "too_close_to_tell": 46}, "mean_difference": 0.0308, "mean_absolute_difference_as_percent_of_the_mean_size": 0.7, "mean_absolute_difference_in_changes_between_members_as_percent_of_their_mean_size": 14.9}}}]}